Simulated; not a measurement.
{"material": "HfO2 with Y on 6.25% of the cation sites and V on 6.25% of the cation sites, stress-free", "series": ["HfO2 with 2 Y on cation sites and 2 X on cation sites, in a cell of 32 formula units, stress-free: the element X changes", "Fluorite oxides with 2 Y on cation sites and 2 V on cation sites, in a cell of 32 formula units, stress-free: the host changes", "HfO2 with 2 X on cation sites and 2 V on cation sites, in a cell of 32 formula units, stress-free: the element X changes", "HfO2 with n Y on cation sites and n V on cation sites, in a cell of 32 formula units, stress-free: the number n changes"], "method": "Plane-wave PAW DFT in our DFT code, with static nuclei, in a neutral periodic cell of 32 formula units, Hf28Y2V2O64. Structures were searched with the learned potential PET-MAD, which also proposed the steps, and relaxed on r²SCAN+rVV10's forces at the k-point (¼, ¼, ¼). Values in r²SCAN, PBEsol and LDA are each relaxed again in that functional, on its own lattice, and HSE06's are single points on the r²SCAN+rVV10 structures. Energies, gaps and charges are taken on four k-points that include Γ, after a search for lower electronic states, which also tries spin in the main method, and in the others if the gap is narrow. A gap is between the last filled and the first empty level there, a defect's included. The smooth cutoff is centred at 570 eV, or 510 eV in HSE06. The cell's edges are free and its angles held, but for the monoclinic phase's own. The polar phase's long axis is a, its polar and spacer layers alternate along b, and its polar axis is c. Space groups are those of the pure oxides. Each phase was tested for a plateau by relaxing its atoms further, towards 0.001 eV/Å, and then its cell if they moved, and any fall of over 0.5 meV per formula unit was kept. The cations are in one fixed quasi-random arrangement. Coordinations are Hoppe's effective ones, with their weighted bond lengths. The search for the tetragonal phase leans against forms in which Hf and Zr lose their eighth bond, and of two searches for a sevenfold phase, one that keeps it whole is preferred to one that half collapses. Two cells' levels are lined up by the mean electrostatic potential at their O atoms. There is no vibrational, surface or interface energy.", "known_errors": ["The checks against measurements give mean differences, for r²SCAN+rVV10 unless another method is named. Our marks were set beforehand. A value's is in brackets, and changes between compositions or stresses have to be within 50% of their size, with 80% going the right way.", "The polar phase's lattice constants, against measured ones of HfO2 with Ce, Y or Zr and of ZrO2: 0.6% off on 16 values (mark 1%). This met our marks.", "The HSE06 gap, against a film of Hf0.5Zr0.5O2: 6% too high on 1 value (mark 10%). This met our marks.", "The tetragonal phase's energy over the monoclinic's at 0 K, against the heats of that change in hot HfO2 and ZrO2: 28% too high on 2 values (mark 30%); the change is 98% off. This missed our marks.", "Whether the dopants with which one lab found a high remanent polarisation (Y, La, Sr, Ba, Nd, Sm and Er) favour polar over monoclinic HfO2, at 6.25%, more than those with a low one (Al, Ga, In, Mg, Co and Ni): 42 of 42 pairs go the right way. This met our marks. The order within either group wasn't tested.", "Which way HfO2's phases move with more Y, Sr, Ba, Mg or Ce, against experiment: 5 of 6 go the right way. This met our marks. The wrong one is Mg's.", "Other dopants weren't checked, nor the effects of vacancies or strain.", "VASP's r²SCAN+rVV10 differs by 6% on 23 energies (of 36 meV per formula unit on average).", "In undoped crystals, on 33 energies (of 47 meV per formula unit on average), the differences from the RPA are 6% for r²SCAN+rVV10, 33% for r²SCAN, 13% for PBEsol, 35% for LDA and 50% for HSE06.", "A doped cell's stress-free phases are searched twice, the second time harder. So a lower form may remain.", "Another quasi-random arrangement of the dopants changed 84 energies between phases by 24% on average, and 28 meV per formula unit at most."], "doubts": ["Some of these results are doubtful; see the notes after them."], "energy_over_the_polar_phase_meV_per_formula_unit": {"monoclinic (P2₁/c)": {"r²SCAN+rVV10": -35.7, "r²SCAN": -50.3, "PBEsol": -50.2, "LDA": -41.1, "HSE06": -59.3, "methods_agree_on_the_sign": "yes"}, "antipolar orthorhombic (Pbca)": {"r²SCAN+rVV10": -7.3, "r²SCAN": 2.7, "PBEsol": -4.8, "LDA": -12.8, "HSE06": 11.9, "methods_agree_on_the_sign": "no"}, "tetragonal (P4₂/nmc)": {"r²SCAN+rVV10": -10.8, "r²SCAN": -9.7, "PBEsol": -7.8, "LDA": -10.8, "HSE06": -19.2, "methods_agree_on_the_sign": "yes"}, "non-polar orthorhombic (Pbcn)": {"r²SCAN+rVV10": 35.9, "r²SCAN": -1.7, "PBEsol": 35.1, "LDA": 87.0, "HSE06": -24.2, "methods_agree_on_the_sign": "no"}}, "lowest_of_these": {"r²SCAN+rVV10": "monoclinic", "r²SCAN": "monoclinic", "PBEsol": "monoclinic", "LDA": "monoclinic", "HSE06": "monoclinic"}, "r²SCAN+rVV10_over_the_polar_phase_in_two_other_quasi_random_arrangements_searched_once_meV_per_formula_unit": [{"monoclinic": -26.1, "antipolar": -2.2, "tetragonal": -7.5, "Pbcn": 27.0}, {"monoclinic": -21.3, "antipolar": -8.5, "Pbcn": 33.8}], "changes": {"from": "HfO2, stress-free", "the monoclinic (P2₁/c) phase's energy over the polar phase's, in meV per formula unit": {"r²SCAN+rVV10": 8.5, "r²SCAN": 11.4, "PBEsol": 10.6, "LDA": 8.5, "HSE06": 10.0, "methods_agree_on_the_sign": "yes"}, "the antipolar orthorhombic (Pbca) phase's energy over the polar phase's, in meV per formula unit": {"r²SCAN+rVV10": 12.5, "r²SCAN": 18.7, "PBEsol": 11.9, "LDA": 5.8, "HSE06": 25.3, "methods_agree_on_the_sign": "yes"}, "the tetragonal (P4₂/nmc) phase's energy over the polar phase's, in meV per formula unit": {"r²SCAN+rVV10": -92.1, "r²SCAN": -92.4, "PBEsol": -83.1, "LDA": -79.1, "HSE06": -96.4, "methods_agree_on_the_sign": "yes"}, "the non-polar orthorhombic (Pbcn) phase's energy over the polar phase's, in meV per formula unit": {"r²SCAN+rVV10": -30.0, "r²SCAN": -22.1, "PBEsol": -27.5, "LDA": -36.0, "HSE06": -20.1, "methods_agree_on_the_sign": "yes"}, "the polar phase's gap, in eV": {"r²SCAN+rVV10": -3.04, "r²SCAN": -2.9, "PBEsol": -2.71, "LDA": -2.76, "HSE06": -3.03, "methods_agree_on_the_sign": "yes"}, "the polar phase's last filled and first empty levels, in eV": {"HSE06": [0.06, -2.98]}}, "phases": {"polar orthorhombic (Pca2₁)": {"search": "PET-MAD relaxed 51 starts, of which 51 kept this phase, and r²SCAN+rVV10 refined 3.", "r²SCAN+rVV10": {"a_b_c_A": [5.266, 5.018, 5.058], "volume_per_cation_site_A3": 33.41, "by_element": {"Y": {"coordination": 6.7, "bond_A": 2.257, "bader_charge_e": 2.25}, "Hf": {"coordination": 6.6, "bond_A": 2.124, "bader_charge_e": 2.73}, "V": {"coordination": 4.6, "bond_A": 1.843, "bader_charge_e": 2.36}, "O": {"coordination": 3.2, "bond_A": 2.1, "bader_charge_e": -1.34}}, "mean_anion_shifts_from_fluorite_A": {"tetragonal_along_a": 0.37, "polar_along_c": 0.252, "antipolar_along_c": 0.265}, "rms_shift_from_the_pure_phase_A": 0.14}, "r²SCAN": {"a_b_c_A": [5.301, 5.033, 5.072]}, "PBEsol": {"a_b_c_A": [5.26, 5.017, 5.057]}, "LDA": {"a_b_c_A": [5.203, 4.974, 5.009]}, "gap_eV": {"r²SCAN+rVV10": 1.94, "r²SCAN": 2.08, "PBEsol": 1.67, "LDA": 1.61, "HSE06": 3.11}}, "monoclinic (P2₁/c)": {"search": "PET-MAD relaxed 51 starts, of which 51 kept this phase, and r²SCAN+rVV10 refined 2.", "r²SCAN+rVV10": {"a_b_c_A": [5.308, 5.089, 5.162], "angles_deg": [90.0, 90.0, 98.7], "volume_per_cation_site_A3": 34.46, "by_element": {"Y": {"coordination": 6.6, "bond_A": 2.246, "bader_charge_e": 2.24}, "Hf": {"coordination": 6.6, "bond_A": 2.12, "bader_charge_e": 2.72}, "V": {"coordination": 4.4, "bond_A": 1.828, "bader_charge_e": 2.36}, "O": {"coordination": 3.2, "bond_A": 2.095, "bader_charge_e": -1.33}}}, "r²SCAN": {"a_b_c_A": [5.341, 5.111, 5.161], "angles_deg": [90.0, 90.0, 98.8]}, "PBEsol": {"a_b_c_A": [5.306, 5.091, 5.162], "angles_deg": [90.0, 90.0, 99.1]}, "LDA": {"a_b_c_A": [5.227, 5.04, 5.135], "angles_deg": [90.0, 90.0, 99.4]}, "gap_eV": {"r²SCAN+rVV10": 2.03, "r²SCAN": 2.06, "PBEsol": 1.75, "LDA": 1.65, "HSE06": 3.18}, "last_filled_and_first_empty_levels'_shifts_from_the_polar_phase_eV": {"HSE06": [0.04, 0.11]}}, "antipolar orthorhombic (Pbca)": {"search": "PET-MAD relaxed 51 starts, of which 51 kept this phase, and r²SCAN+rVV10 refined 2.", "r²SCAN+rVV10": {"a_b_c_A": [5.211, 4.987, 5.049], "volume_per_cation_site_A3": 32.81, "by_element": {"Y": {"coordination": 6.8, "bond_A": 2.258, "bader_charge_e": 2.25}, "Hf": {"coordination": 6.8, "bond_A": 2.13, "bader_charge_e": 2.73}, "V": {"coordination": 5.9, "bond_A": 1.945, "bader_charge_e": 2.35}, "O": {"coordination": 3.3, "bond_A": 2.113, "bader_charge_e": -1.34}}}, "r²SCAN": {"a_b_c_A": [5.222, 5.003, 5.066]}, "PBEsol": {"a_b_c_A": [5.209, 4.987, 5.048]}, "LDA": {"a_b_c_A": [5.167, 4.944, 5.001]}, "gap_eV": {"r²SCAN+rVV10": 1.96, "r²SCAN": 1.94, "PBEsol": 1.71, "LDA": 1.73, "HSE06": 3.1}, "last_filled_and_first_empty_levels'_shifts_from_the_polar_phase_eV": {"HSE06": [-0.08, -0.09]}}, "tetragonal (P4₂/nmc)": {"search": "PET-MAD relaxed 75 starts, of which 75 kept this phase, and r²SCAN+rVV10 refined 4.", "r²SCAN+rVV10": {"a_b_c_A": [5.197, 5.077, 5.059], "volume_per_cation_site_A3": 33.37, "by_element": {"Y": {"coordination": 7.5, "bond_A": 2.304, "bader_charge_e": 2.27}, "Hf": {"coordination": 6.5, "bond_A": 2.127, "bader_charge_e": 2.74}, "V": {"coordination": 4.0, "bond_A": 1.743, "bader_charge_e": 2.33}, "O": {"coordination": 3.0, "bond_A": 2.086, "bader_charge_e": -1.34}}, "rms_shift_from_the_pure_phase_A": 0.27, "share_of_Hf_and_Zr_with_eight_bonds_of_those_that_vacancies_allow": 0.61}, "r²SCAN": {"a_b_c_A": [5.221, 5.087, 5.071]}, "PBEsol": {"a_b_c_A": [5.19, 5.075, 5.058]}, "LDA": {"a_b_c_A": [5.11, 5.041, 5.016]}, "gap_eV": {"r²SCAN+rVV10": 2.67, "r²SCAN": 2.67, "PBEsol": 2.37, "LDA": 2.28, "HSE06": 3.84}, "last_filled_and_first_empty_levels'_shifts_from_the_polar_phase_eV": {"HSE06": [-0.11, 0.63]}}, "non-polar orthorhombic (Pbcn)": {"search": "PET-MAD relaxed 51 starts, of which 51 kept this phase, and r²SCAN+rVV10 refined 2.", "r²SCAN+rVV10": {"a_b_c_A": [5.699, 4.912, 5.182], "volume_per_cation_site_A3": 36.26, "by_element": {"Y": {"coordination": 5.8, "bond_A": 2.22, "bader_charge_e": 2.26}, "Hf": {"coordination": 5.7, "bond_A": 2.075, "bader_charge_e": 2.73}, "V": {"coordination": 4.7, "bond_A": 1.835, "bader_charge_e": 2.38}, "O": {"coordination": 2.7, "bond_A": 2.052, "bader_charge_e": -1.34}}}, "r²SCAN": {"a_b_c_A": [5.738, 4.91, 5.204]}, "PBEsol": {"a_b_c_A": [5.707, 4.91, 5.18]}, "LDA": {"a_b_c_A": [5.592, 4.905, 5.111]}, "gap_eV": {"r²SCAN+rVV10": 2.52, "r²SCAN": 2.51, "PBEsol": 2.27, "LDA": 2.28, "HSE06": 3.67}, "last_filled_and_first_empty_levels'_shifts_from_the_polar_phase_eV": {"HSE06": [-0.31, 0.25]}}}, "r²SCAN+rVV10_structure_of_the_polar_phase": {"cell_A": [[10.532, 0.0, 0.0], [0.0, 10.036, 0.0], [0.0, 0.0, 10.115]], "fractional_positions": {"Y": "0.0147 0.0074 0.0021; 0.5149 0.5072 0.4995", "Hf": "0.0174 0.0070 0.5003; 0.9825 0.2416 0.2530; 0.9860 0.2420 0.7480; 0.0167 0.5075 0.0030; 0.0135 0.5078 0.5023; 0.9860 0.7402 0.2535; 0.9849 0.7409 0.7501; 0.2350 0.0103 0.2492; 0.2319 0.0101 0.7527; 0.2648 0.2424 0.9945; 0.2701 0.2329 0.4985; 0.2367 0.5082 0.7521; 0.2661 0.7376 0.0044; 0.2647 0.7382 0.4960; 0.5175 0.0153 0.0037; 0.5151 0.0020 0.4941; 0.4958 0.2468 0.2553; 0.4846 0.2398 0.7504; 0.5171 0.5166 0.9882; 0.4879 0.7427 0.2447; 0.7380 0.0080 0.2484; 0.7404 0.0053 0.7552; 0.7673 0.2472 0.9998; 0.7661 0.2395 0.5026; 0.7335 0.5107 0.2446; 0.7345 0.5093 0.7463; 0.7677 0.7422 0.9933; 0.7657 0.7378 0.4961", "V": "0.2196 0.4967 0.2633; 0.4631 0.7588 0.7546", "O": "0.1402 0.1561 0.1313; 0.1183 0.1442 0.3768; 0.1350 0.1433 0.6246; 0.1261 0.1532 0.8709; 0.0662 0.4175 0.1927; 0.1852 0.4094 0.4169; 0.0718 0.4076 0.6765; 0.1839 0.4124 0.9309; 0.1509 0.6318 0.1385; 0.1103 0.6431 0.3823; 0.1416 0.6413 0.6281; 0.1124 0.6446 0.8817; 0.0774 0.9023 0.1883; 0.1869 0.9093 0.4318; 0.0701 0.9073 0.6772; 0.1911 0.9042 0.9224; 0.3878 0.1303 0.1271; 0.3697 0.0934 0.3756; 0.3853 0.1013 0.6254; 0.3680 0.1030 0.8781; 0.3075 0.3802 0.1856; 0.4271 0.3263 0.4236; 0.3213 0.3458 0.6694; 0.4284 0.3452 0.9233; 0.4031 0.6263 0.1092; 0.3452 0.6038 0.3550; 0.3920 0.6247 0.6350; 0.3619 0.6113 0.8720; 0.3281 0.8571 0.1648; 0.4328 0.8314 0.4277; 0.3201 0.8412 0.6824; 0.4357 0.8411 0.9089; 0.6377 0.1449 0.1244; 0.6159 0.1382 0.3743; 0.6352 0.1246 0.6256; 0.6137 0.1463 0.8765; 0.5639 0.4114 0.1709; 0.6847 0.3939 0.4097; 0.5774 0.3950 0.6827; 0.6847 0.4143 0.9295; 0.6416 0.6430 0.1138; 0.6208 0.6486 0.3618; 0.6534 0.6293 0.6121; 0.6063 0.6514 0.8567; 0.5700 0.9116 0.1764; 0.6812 0.9073 0.4288; 0.5596 0.8779 0.6836; 0.6801 0.9136 0.9317; 0.8798 0.1130 0.1316; 0.8665 0.1056 0.3775; 0.8882 0.1033 0.6263; 0.8607 0.1146 0.8708; 0.8244 0.3487 0.1726; 0.9362 0.3369 0.4326; 0.8220 0.3413 0.6745; 0.9383 0.3403 0.9295; 0.8911 0.6124 0.1223; 0.8655 0.6008 0.3734; 0.8929 0.6078 0.6241; 0.8650 0.6008 0.8737; 0.8223 0.8442 0.1732; 0.9337 0.8409 0.4269; 0.8157 0.8410 0.6750; 0.9250 0.8374 0.9157"}}, "notes_on_the_results": {"doubts": ["The cell that is listed as tetragonal is so only on average. It has distorted with the cell's own period, and only 61% of the Hf and Zr that could have eight bonds keep them. An undistorted tetragonal phase would lie higher."]}, "run_times": ["one phase's search with PET-MAD, and its r²SCAN+rVV10 relaxations in our DFT code, 20 runs (96 atoms): 169 to 614 s each on 8 vCPUs (AMD EPYC 9755, Intel Xeon).", "tighter r²SCAN+rVV10 relaxations of the phases in our DFT code, 14 runs (96 atoms): 62 to 110 s each on 8 vCPUs (AMD EPYC 9755, Intel Xeon 6975P-C).", "r²SCAN+rVV10 single points in our DFT code, with a search for lower electronic states and Bader charges (96 atoms): 2,708 s on 8 vCPUs (AMD EPYC 9755).", "the phases, bands and saddle relaxed again in r²SCAN, in our DFT code, with steps from PET-MAD (96 atoms): 3,337 s on 8 vCPUs (AMD EPYC 9755).", "tighter r²SCAN relaxations of the phases in our DFT code (96 atoms): 410 s on 8 vCPUs (AMD EPYC 9755).", "r²SCAN single points in our DFT code, with a search for lower electronic states (96 atoms): 1,056 s on 8 vCPUs (Intel Xeon 6975P-C).", "the phases, bands and saddle relaxed again in PBEsol, in our DFT code, with steps from PET-MAD (96 atoms): 1,857 s on 8 vCPUs (AMD EPYC 9755).", "tighter PBEsol relaxations of the phases in our DFT code (96 atoms): 273 s on 8 vCPUs (AMD EPYC 9755).", "PBEsol single points in our DFT code, with a search for lower electronic states (96 atoms): 216 s on 8 vCPUs (AMD EPYC 9755).", "the phases, bands and saddle relaxed again in LDA, in our DFT code, with steps from PET-MAD (96 atoms): 2,730 s on 8 vCPUs (AMD EPYC 9755).", "tighter LDA relaxations of the phases in our DFT code (96 atoms): 255 s on 8 vCPUs (AMD EPYC 9755).", "LDA single points in our DFT code, with a search for lower electronic states (96 atoms): 225 s on 8 vCPUs (AMD EPYC 9755).", "HSE06 single points in our DFT code, with a search for lower electronic states, 3 runs (96 atoms): 46 to 102 s each on one H100.", "r²SCAN+rVV10 single points in our DFT code, with a search for lower electronic states, 3 runs (96 atoms): 236 to 375 s each on 8 vCPUs (AMD EPYC 9755)."]}